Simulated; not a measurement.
{"formula": "Cu2V2O7", "space_group": "C2/c", "property": "band gap and magnetic moments under pressure", "method": {"name": "r²SCAN, from cells of slightly less and more volume with the shape and atoms relaxed, at 0 K", "program": "dft", "known_error": "In our tests of r²SCAN on nine mostly stiff crystals without moments, the gap's dE/d ln V was on average 1.0 eV from the measured one and its dE/dP 7 meV per GPa, though a soft crystal's error per GPa can be many times that, and those tests say nothing of a magnet's slopes."}, "notes": ["The remaining notes are on the crystal's structure and ground state.", "A crystal with this formula and space group has been made, but this one began from another, predicted structure, and needn't have the same arrangement of atoms.", "r²SCAN can choose the wrong magnetic order, or give one to a crystal that really has none."], "caution": "Some of these results are doubtful; see the notes after them.", "structure": {"cell": {"a": 7.638, "b": 10.344, "c": 6.947, "beta": 104.21}, "sites": [["Cu", "8f", 0.2185, 0.0156, 0.0455], ["V", "8f", 0.2112, 0.2437, 0.7045], ["O", "4e", 0, 0.7113, 0.25], ["O", "8f", 0.1387, 0.1774, 0.1231], ["O", "8f", 0.1872, 0.3509, 0.4875], ["O", "8f", 0.2106, 0.0754, 0.7846]], "relaxed_in": "r²SCAN", "starting_structure": "a calculated one from the Alexandria database"}, "values": {"gap_slope_with_pressure_meV_per_GPa": -64.6, "gap_slope_with_log_volume_eV": 1.12, "least_direct_gap_slope_with_log_volume_eV": -0.07, "log_moment_slope_with_log_volume": -0.15, "hydrostatic_bulk_modulus_GPa": 17.4}, "measured": ["Measured: bulk modulus 53.9 GPa (single crystal, single-crystal X-ray diffraction in helium)."], "ground_state": {"method": "r²SCAN", "program": "dft", "energy_above_hull_meV_per_atom": 54, "band_gap_eV": 0.96, "magnetic_order": "antiferromagnetic"}, "notes_on_the_results": {"notes": ["With 2% less and more volume (steps of 0.02 in ln V), and the shape and atoms relaxed, in the same magnetic order, the pressure changes by +0.36 and −0.33 GPa, which is a bulk modulus of 17.4 GPa. Each 1% of volume changes a by 0.49%, b by 0.09% and c by 0.09%, and the angles too.", "The r²SCAN gap changes by −23 meV when squeezed and by +22 meV when stretched, so dE/d ln V is 1.12 eV and dE/dP is −64.6 meV per GPa.", "The least direct gap changes by +1 meV when squeezed and by −2 meV when stretched, so its dE/d ln V is −0.07 eV and its dE/dP is 4.1 meV per GPa.", "The integral of the spin density's size, which is 0.15 μB per atom, changes by +0.32% when squeezed and by −0.28% when stretched, so d ln m/d ln V is −0.15.", "A slope of under 1 eV in the volume is within the method's error, so even its sign is unsure.", "The remaining notes are on the crystal's structure and ground state.", "The crystal lies 54 meV per atom above another structure of this formula, a measured one (COD 9009357) in space group C2/c too but with its atoms arranged differently.", "Without a U, the gap in r²SCAN of a compound with moments on an open d shell can be several times too narrow."]}, "run_times": {"this_property": ["r²SCAN relaxation in a fixed cell, 7 runs (22 atoms, 160 k-points, spin-polarised): from 76 s (2 steps) to 3.1 min (6 steps) on 16 vCPUs (Intel Xeon), summing to 17 min.", "r²SCAN single point with band energies, 3 runs (22 atoms, 160 k-points, bands at 57 k-points, spin-polarised): 66 to 70 s each on 16 vCPUs (Intel Xeon), summing to 3.4 min.", "Together these used 5.3 vCPU-hours."]}}